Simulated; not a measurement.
{"formula": "K3Sr2BiO6", "space_group": "C2/m", "property": "electric field gradients and quadrupole couplings", "method": {"name": "r²SCAN", "program": "dft", "known_error": "In our tests on 74 crystals, 83 quadrupole couplings of various elements lay typically 10% from the measured ones, and within 25% four times in five, though small ones can be far off."}, "notes": ["The gradients are for atoms at rest. Vzz is the tensor's principal value of largest size. A coupling is the size of eQVzz/h, for the isotope's tabulated quadrupole moment Q (Stone, IAEA, INDC(NDS)-0833, 2021, and for Bi arXiv:2503.19488). A site's number counts its element's sites in the structure's order. The gradients are calculated with harder PAW data than usual, which can change the gradients at elements other than Bi by about a tenth.", "Spin–orbit coupling is left out, which can move the gradients at and beside Bi. In our tests it moved some heavy elements' by next to nothing, and Bi's in Bi₂Se₃ by over half.", "The remaining notes are on the crystal's structure and ground state.", "The gap in r²SCAN is typically 20 to 30% too narrow, by our tests."], "values": {"sites": {"K1": {"Vzz_1e21_V_per_m2": -5.53, "asymmetry": 0.43, "isotope": "39K", "quadrupole_coupling_size_MHz": 8.06, "highest_NQR_line_MHz": 4.15}, "K2": {"Vzz_1e21_V_per_m2": -3.92, "asymmetry": 0.16, "isotope": "39K", "quadrupole_coupling_size_MHz": 5.72, "highest_NQR_line_MHz": 2.87}, "Sr": {"Vzz_1e21_V_per_m2": 9.05, "asymmetry": 0.04, "isotope": "87Sr", "quadrupole_coupling_size_MHz": 66.8, "highest_NQR_line_MHz": 11.1}, "Bi": {"Vzz_1e21_V_per_m2": 4.03, "asymmetry": 0.34, "Vzz_axis": "at 63° to its shortest bond (to O)", "isotope": "209Bi", "quadrupole_coupling_size_MHz": 41.1, "highest_NQR_line_MHz": 6.79}, "O1": {"Vzz_1e21_V_per_m2": 10.5, "asymmetry": 0.05, "isotope": "17O", "quadrupole_coupling_size_MHz": 6.53, "highest_NQR_line_MHz": 1.96}, "O2": {"Vzz_1e21_V_per_m2": 10.4, "asymmetry": 0.04, "isotope": "17O", "quadrupole_coupling_size_MHz": 6.46, "highest_NQR_line_MHz": 1.94}}}, "structure": {"cell": {"a": 6.218, "b": 10.76, "c": 6.535, "beta": 108.7}, "sites": [["K", "2a", 0, 0, 0], ["K", "4g", 0, 0.3344, 0], ["Sr", "4h", 0, 0.1668, 0.5], ["Bi", "2d", 0, 0.5, 0.5], ["O", "4i", 0.2765, 0, 0.6941], ["O", "8j", 0.2102, 0.3553, 0.696]], "relaxed_in": "r²SCAN", "starting_structure": "a guess, made by putting other elements into another crystal's structure, and relaxing or resizing it with learned potentials"}, "ground_state": {"method": "r²SCAN", "program": "dft", "energy_above_hull_meV_per_atom": 0, "magnetic_order": "none"}, "notes_on_the_results": {"notes": ["By Löwdin's projections, Bi's p orbital along the axis of Vzz holds 0.60 electrons, and the two across it 0.57 each on average. These counts move charge from anions to cations, so they compare only between sites with like neighbours, and to about 0.03 electron. In our tests an imbalance of under 0.2 electron followed the gradient poorly."]}, "run_times": {"this_property": ["r²SCAN single point with electric field gradients (12 atoms, 192 k-points, 800 eV cutoff): 45 s on 4 vCPUs (AMD EPYC).", "r²SCAN single point (12 atoms, 192 k-points): 23 s on 4 vCPUs (AMD EPYC).", "Together these used 4.5 vCPU-minutes."]}}